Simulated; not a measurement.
{"formula": "La2CoGa", "space_group": "P2_1/m", "property": "altermagnetism and spin splitting", "method": {"name": "r²SCAN", "program": "dft", "known_error": "Its classing of a given order agreed with a second analysis for all 137 antiferromagnets in our tests, so it is as sure as the calculated order and structure."}, "notes": ["The remaining notes are on the crystal's structure and ground state.", "r²SCAN puts the magnetic metals Cr, Fe and Co too low in energy beside many of their compounds, so one that has been made can seem unstable, most of all where that element is among its competing phases.", "A non-collinear magnetic order, of which none was calculated, may be lower.", "r²SCAN can give a metal moments that are too large, or that the real one lacks, and can choose the wrong order."], "structure": {"cell": {"a": 6.252, "b": 3.753, "c": 9.106, "beta": 107.93}, "sites": [["La", "2e", 0.2044, 0.25, 0.4113], ["La", "2e", 0.7281, 0.25, 0.9427], ["Co", "2e", 0.1167, 0.25, 0.7903], ["Ga", "2e", 0.6681, 0.25, 0.2828]], "relaxed_in": "r²SCAN", "starting_structure": "a guess, made by putting other elements into a known structure and scaling its cell"}, "values": {"is_altermagnet": false, "largest_spin_moment_within_a_sphere_μB": 1.39}, "ground_state": {"method": "r²SCAN", "program": "dft", "energy_above_hull_meV_per_atom": 138, "magnetic_order": "antiferromagnetic"}, "notes_on_the_results": {"notes": ["In the calculated order, spins are parallel out to 3.75 Å, and opposed in all of the Co–Co pairs at 4.87 Å and in none at 5.37 Å. The real crystal's pattern can be another.", "It isn't an altermagnet, since a translation takes one spin's atoms to the other's, which makes the two spins' bands the same at every k-point. None of the orders that were searched is one."]}}